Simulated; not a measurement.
{"material": "amorphous Si₂N₂O", "defect": "Ni in place of Si", "method": "These results are calculated by density functional theory, in the hybrid HSE06 unless a key names another functional. The film is modelled by 6 periodic cells, with no surface, which were chosen from 32 for a low energy, a wide gap and few dangling bonds. First the learned potential PET-MAD-S 1.6 quenched 1 from the melt at about 60 K/ps, with springs to keep hot anions from pairing; learned NEP potentials quenched 5 from the melt at about 4 K/ps and a chosen density, with springs against gas molecules, and the learned PET-MAD-S 1.6 annealed those. r²SCAN then aged each by keeping whichever of over 100 local disturbances lowered it, and r²SCAN+rVV10 relaxed it to zero stress. Plain r²SCAN then relaxed its atoms once more. Each site is a random Si atom of a cell. The film only relaxes about the defect, and isn't melted or annealed with it, so an impurity that was there during growth may be bonded otherwise. Our plane-wave PAW DFT code relaxed each charge at fixed volume and spin, first in r²SCAN (500 eV) from distorted starts and from the neighbouring charges' structures, and then in HSE06 (450 eV) from the best of those, at the k-point (¼, ¼, ¼), with Γ too for the band edges. Spin–orbit coupling and zero-point motion are left out. Charged cells have Kumagai and Oba's correction, and vertical levels that of Gake et al., both in our own code, with the film's dielectric constants from perturbation theory in r²SCAN, at Γ in one to three of its cells.", "known_error": "In our tests, mostly on vacancies, H and main-group guests in oxides and nitrides, a site's thermodynamic level in HSE06 moved by 0.05 eV in VASP at the same structures (root mean square), by 0.2 in a cell four times as large, and by 0.2 with 60% more starts, which moved a mean of six sites by 0.1. Most hardly moved, and a few by 1 eV or more. Those starts moved HSE06's vertical levels by 0.4 eV, and formation energies in both HSE06 and r²SCAN by 0.2, apart from two sites in Si₃N₄. Where we compared them, HSE06's gaps of such cells lay from about 1.5 eV under measured ones (SiO₂ and AlN) to about 1 over (Nb₂O₅), so whether a level near an edge is in a real film's gap isn't settled.", "check_against_measurements": "We found no measured level of an identified defect in an amorphous nitride. In HSE06, eleven vertical levels in amorphous oxides were 0.9 eV from measured absorption, photoemission and detrapping energies (root mean square), which misses our bar of 0.6, though an absorption also has the attraction that these leave out. The error in a change was 1.2 eV, against 2.1 for predicting none. HSE06's thermodynamic levels in two silicate glasses failed against redox potentials in melts: under 80% of pairs were in order, and changes were worse than predicting none. A melt compensates each charge and these cells don't, and the errors follow the defect's charge, by about 1 eV for each unit.", "definitions": "A level is the Fermi level at which two relaxed charges are equal in energy, whatever barrier lies between them. A vertical level keeps the atoms of its first charge, and has no attraction between electron and hole. Each method's edges are its own highest filled and lowest empty levels of the same cell with nothing added. They can be tail states, and they and the film's own traps can lie on the miscoordinated atoms that a fast quench leaves. U is the level at which a charge gains an electron less that at which it loses one. It is given only at sites where every carrier is on or beside the defect, and the spin on the Ni changes in both steps with no bond between anions made or broken, so its mean needn't be the difference of the mean levels. A carrier counts as spread if under about half of it lies in a sphere of 15 atoms' volume. So small a cell can't hold a shallow, hydrogen-like state. A state with no unpaired electron is spin-restricted. Each method has its own state of each charge, which is the lowest that it found, except that one with a spread carrier has to be 0.7 eV lower to count, and one with a carrier trapped elsewhere 0.5 eV. Charges that weren't tried can be lower, as the film itself can trap further carriers. A bond is any contact within 0.45 Å of the covalent radii's sum that no third atom bridges at over 80°. Formation energies have the Fermi level at the method's own valence edge, and exchange atoms with fcc Ni and Si. They leave out what the glass itself gained, where undoing the defect shows a gain. If the Ni held all the change, its formal valence would be the charge plus 4. An atom's spin or share is that in its Voronoi cell.", "charges_tried": ["+1", "0", "−1", "−2"], "charges_left_out_as_too_large_for_the_cell": ["−3"], "site": "3 of 6", "place_angstrom": [1.5, 4.24, 4.89], "bonds_of_the_Si_that_was_there_in_r2scan": "O at 1.67, N at 1.72, N at 1.72, N at 1.78 Å", "the_host_cells_atoms_by_number_of_bonds_in_r2scan": {"N": {"2": 1, "3": 42, "4": 1}, "O": {"2": 22}, "Si": {"4": 44}}, "structure_before_relaxing_made_from_the_r2scan_host": {"lattice_angstrom": [[10.882, 0.043, 0.028], [0.043, 10.531, -0.112], [0.028, -0.112, 10.928]], "positions_angstrom": {"N1": [3.54, 1.75, 7.59], "N2": [4.37, 1.35, 4.31], "N3": [6.91, 5.54, 5.62], "N4": [8.77, 7.48, 9.7], "N5": [7.25, 0.51, 3.97], "N6": [9.35, 7.92, 1.51], "N7": [2.83, 6.59, 3.69], "N8": [6.58, 8.0, 3.61], "N9": [4.87, 3.47, 5.88], "N10": [1.33, 0.74, 10.61], "N11": [2.66, 8.43, 6.0], "N12": [3.5, 10.51, 1.54], "N13": [9.22, 5.3, 0.28], "N14": [0.47, 10.29, 5.78], "N15": [8.69, 10.05, 10.65], "N16": [6.85, 6.48, 1.31], "N17": [10.92, 7.11, 3.71], "N18": [3.89, 5.09, 1.37], "N19": [2.04, 6.16, 10.32], "N20": [1.95, 9.88, 8.11], "N21": [6.34, 1.31, 6.62], "N22": [5.47, 5.63, 9.98], "N23": [1.88, 7.98, 1.6], "N24": [10.77, 5.55, 8.6], "N25": [2.93, 4.0, 3.85], "N26": [4.69, 7.68, 1.34], "N27": [8.09, 1.67, 8.77], "N28": [4.8, 7.43, 5.56], "N29": [6.72, 2.89, 4.08], "N30": [7.58, 9.65, 8.17], "N31": [2.05, 2.85, 5.73], "N32": [10.25, -0.04, 8.55], "N33": [5.35, 5.42, 3.75], "N34": [8.02, 5.11, 8.52], "N35": [9.54, 5.86, 6.01], "N36": [0.86, 2.49, 1.92], "N37": [0.3, 8.65, 10.29], "N38": [3.69, 9.12, 3.49], "N39": [1.55, 3.73, 10.6], "N40": [7.3, 3.44, 10.73], "N41": [10.88, 4.27, 4.09], "N42": [4.73, 9.72, 7.41], "N43": [5.84, 3.13, 8.7], "N44": [8.96, 3.05, 2.29], "O45": [6.29, 0.71, 10.39], "O46": [0.34, 7.77, 7.07], "O47": [1.95, 0.72, 3.89], "O48": [6.03, 8.27, 9.91], "O49": [2.86, 8.91, 10.51], "O50": [10.34, 1.63, 4.09], "O51": [3.95, 7.26, 8.25], "O52": [1.28, 5.48, 6.0], "O53": [9.19, 1.22, 6.46], "O54": [0.64, 2.01, 7.7], "O55": [7.22, 1.41, 1.57], "O56": [8.78, 5.78, 3.1], "O57": [8.95, 8.87, 4.18], "O58": [8.04, 3.49, 6.53], "O59": [10.03, 2.57, 10.71], "O60": [1.28, 5.42, 1.89], "O61": [6.84, 9.31, 5.75], "O62": [6.55, 7.17, 7.9], "O63": [6.74, 9.43, 1.44], "O64": [3.84, 0.51, 9.84], "O65": [0.08, 9.72, 2.98], "O66": [2.2, 4.15, 8.12], "Si67": [9.97, 5.73, 4.25], "Si68": [1.35, 4.88, 9.32], "Si69": [1.69, 7.78, 10.83], "Si70": [1.44, 6.79, 2.74], "Si71": [4.1, 8.18, 6.9], "Si72": [7.39, 8.16, 8.93], "Si73": [6.05, 1.45, 4.75], "Si74": [6.26, 7.97, 1.94], "Si75": [8.14, 5.13, 6.73], "Si76": [8.88, 3.58, 0.58], "Si77": [2.27, 5.05, 0.65], "Si78": [10.57, 2.9, 3.01], "Si79": [2.83, 0.15, 0.1], "Si80": [5.19, 6.1, 0.76], "Si81": [2.08, 2.7, 7.38], "Si82": [3.43, 8.73, 1.81], "Si83": [6.05, 4.27, 4.82], "Si84": [6.04, 6.73, 4.68], "Si85": [7.97, 2.02, 7.12], "Si86": [0.76, 10.09, 9.39], "Si87": [3.78, 5.25, 3.12], "Si88": [1.28, 9.05, 6.69], "Si89": [0.08, 6.16, 6.92], "Si90": [3.43, 7.88, 4.6], "Si91": [3.47, 0.17, 8.29], "Si92": [5.33, 7.04, 9.05], "Si93": [7.73, 2.02, 2.98], "Si94": [10.62, 0.82, 7.11], "Si95": [6.78, 2.12, 9.77], "Si96": [6.36, 10.09, 7.05], "Si97": [6.67, 4.49, 9.46], "Si98": [7.17, 0.12, 0.64], "Si99": [3.39, 0.25, 3.37], "Si100": [0.43, 0.3, 4.22], "Si101": [3.54, 2.79, 4.89], "Si102": [10.03, 8.44, 3.06], "Si103": [8.55, 6.32, 1.54], "Si104": [0.7, 2.42, 0.31], "Si105": [5.05, 2.54, 7.3], "Si106": [9.27, 5.8, 9.52], "Si107": [8.68, 0.1, 9.11], "Si108": [9.56, 8.53, 10.86], "Si109": [7.42, 9.37, 4.25], "Ni110": [1.5, 4.24, 4.89]}}, "gap_in_hse06_ev": 4.23, "gap_in_r2scan_ev": 3.28, "levels": [{"charges": "+1/0", "above_valence_edge_in_hse06_ev": -0.29, "below_conduction_edge_in_hse06_ev": 4.53, "above_valence_edge_in_r2scan_ev": -0.62, "notes_on_hse06": ["Here it lies below the valence edge, so charge +1 is at best metastable.", "Here a carrier lies mainly on the film's atoms beyond the defect's first neighbours at charge +1 and 0, in a trap that the film has anyway or that the defect made."]}, {"charges": "0/−1", "above_valence_edge_in_hse06_ev": 1.17, "below_conduction_edge_in_hse06_ev": 3.07, "above_valence_edge_in_r2scan_ev": 0.57, "notes_on_hse06": ["Here a carrier lies mainly on the film's atoms beyond the defect's first neighbours at charge 0, in a trap that the film has anyway or that the defect made."]}, {"charges": "−1/−2", "above_valence_edge_in_hse06_ev": 1.7, "below_conduction_edge_in_hse06_ev": 2.54, "above_valence_edge_in_r2scan_ev": 1.49}], "vertical_levels": [{"from_charge": "−1", "to_charge": "−2", "above_valence_edge_in_hse06_ev": 2.7, "below_conduction_edge_in_hse06_ev": 1.54}], "states_in_hse06": [{"charge": "+1", "unpaired_electrons": 1, "carriers": "some trapped elsewhere in the film", "formation_energy_in_r2scan_ev": 5.85, "correction_included_in_hse06_ev": 0.33, "bonds_of_the_added_Ni": "O at 1.85, N at 1.87, N at 1.92, N at 2.03, N at 2.18 Å", "atoms_with_most_spin": [{"atom": "Ni110", "spin": 1.13}, {"atom": "N41", "spin": 0.88, "from_the_added_atom_angstrom": 2.0, "bonds": "Si at 1.77, Si at 1.78, Ni at 2.03 Å"}, {"atom": "N36", "spin": -0.82, "from_the_added_atom_angstrom": 3.7, "bonds": "Si at 1.71, Si at 1.72 Å"}, {"atom": "N25", "spin": -0.13, "from_the_added_atom_angstrom": 1.9, "bonds": "Si at 1.67, Si at 1.68, Ni at 1.92 Å"}], "other_minima": [{"uncorrected_energy_over_this_in_hse06_ev": 0.02, "unpaired_electrons": 3}, {"uncorrected_energy_over_this_in_hse06_ev": 0.65, "unpaired_electrons": 5}, {"uncorrected_energy_over_this_in_hse06_ev": 0.71, "unpaired_electrons": 5}], "unpaired_electrons_tried_in_either_method": [1, 3, 5], "starts": {"HSE06": 9, "r²SCAN": 19}, "largest_force_ev_per_angstrom": 0.02, "relaxed_positions_of_atoms_that_moved_over_0.15_angstrom": {"N2": [4.41, 1.2, 4.35], "N7": [2.74, 6.35, 3.78], "N25": [3.13, 3.75, 3.6], "N31": [2.15, 2.96, 5.64], "N38": [3.56, 8.97, 3.51], "O46": [0.2, 7.87, 7.15], "O52": [1.3, 5.67, 6.19], "Si87": [3.86, 5.15, 3.05], "Si90": [3.34, 7.75, 4.65], "Ni110": [1.9, 4.61, 4.8]}}, {"charge": "0", "unpaired_electrons": 2, "carriers": "some trapped elsewhere in the film", "lowest_of_the_charges_tried_at_fermi_levels": "below 1.17 eV", "formation_energy_in_r2scan_ev": 5.23, "bonds_of_the_added_Ni": "N at 1.86, O at 1.87, N at 1.93, N at 2.03, N at 2.27 Å", "atoms_with_most_spin": [{"atom": "Ni110", "spin": 1.05}, {"atom": "N36", "spin": 0.83, "from_the_added_atom_angstrom": 3.7, "bonds": "Si at 1.71, Si at 1.73 Å"}, {"atom": "N41", "spin": 0.13, "from_the_added_atom_angstrom": 2.0, "bonds": "Si at 1.67, Si at 1.67, Ni at 2.03 Å"}, {"atom": "N25", "spin": -0.11, "from_the_added_atom_angstrom": 1.9, "bonds": "Si at 1.67, Si at 1.68, Ni at 1.93 Å"}], "other_minima": [{"uncorrected_energy_over_this_in_hse06_ev": 0.3, "unpaired_electrons": 4}, {"uncorrected_energy_over_this_in_hse06_ev": 1.01, "unpaired_electrons": 0, "carriers": "on or beside the defect"}], "unpaired_electrons_tried_in_either_method": [0, 2, 4], "starts": {"HSE06": 5, "r²SCAN": 20}, "largest_force_ev_per_angstrom": 0.019, "relaxed_positions_of_atoms_that_moved_over_0.15_angstrom": {"N2": [4.41, 1.2, 4.35], "N7": [2.75, 6.36, 3.77], "N25": [3.12, 3.74, 3.6], "N31": [2.16, 2.94, 5.65], "N38": [3.57, 8.98, 3.51], "O46": [0.21, 7.87, 7.16], "O52": [1.29, 5.66, 6.2], "Si90": [3.34, 7.75, 4.65], "Ni110": [1.84, 4.56, 4.8]}}, {"charge": "−1", "unpaired_electrons": 1, "carriers": "on or beside the defect", "lowest_of_the_charges_tried_at_fermi_levels": "above 1.17 eV and below 1.70 eV", "formation_energy_in_r2scan_ev": 5.8, "correction_included_in_hse06_ev": 0.25, "bonds_of_the_added_Ni": "N at 1.85, O at 1.88, N at 1.94, N at 1.99, N at 2.37 Å", "atoms_with_most_spin": [{"atom": "Ni110", "spin": 1.06}, {"atom": "N25", "spin": -0.12, "from_the_added_atom_angstrom": 1.9, "bonds": "Si at 1.67, Si at 1.67, Ni at 1.94 Å"}], "other_minima": [{"uncorrected_energy_over_this_in_hse06_ev": 0.1, "unpaired_electrons": 3}], "unpaired_electrons_tried_in_either_method": [1, 3], "starts": {"HSE06": 2, "r²SCAN": 16}, "largest_force_ev_per_angstrom": 0.015, "relaxed_positions_of_atoms_that_moved_over_0.15_angstrom": {"N2": [4.42, 1.21, 4.34], "N7": [2.77, 6.39, 3.74], "N25": [3.13, 3.75, 3.61], "N31": [2.17, 2.91, 5.65], "N38": [3.59, 8.99, 3.49], "O46": [0.22, 7.86, 7.15], "O52": [1.27, 5.65, 6.19], "Ni110": [1.79, 4.51, 4.79]}}, {"charge": "−2", "unpaired_electrons": 2, "carriers": "on or beside the defect", "lowest_of_the_charges_tried_at_fermi_levels": "above 1.70 eV", "formation_energy_in_r2scan_ev": 7.29, "correction_included_in_hse06_ev": 1.02, "bonds_of_the_added_Ni": "N at 1.94, O at 1.94, N at 1.97, N at 2.18 Å", "atoms_with_most_spin": [{"atom": "Ni110", "spin": 1.68}], "unpaired_electrons_tried_in_either_method": [0, 2], "starts": {"HSE06": 1, "r²SCAN": 14}, "largest_force_ev_per_angstrom": 0.03, "relaxed_positions_of_atoms_that_moved_over_0.15_angstrom": {"N2": [4.42, 1.17, 4.38], "N7": [2.82, 6.41, 3.71], "N25": [3.26, 3.66, 3.53], "N31": [2.15, 2.75, 5.67], "N38": [3.6, 8.99, 3.5], "N41": [10.72, 4.28, 4.06], "O46": [0.21, 7.9, 7.17], "O52": [1.29, 5.71, 6.19], "Si87": [3.85, 5.1, 3.06], "Si90": [3.36, 7.75, 4.62], "Ni110": [1.65, 4.42, 4.79]}}]}